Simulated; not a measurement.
{"formula": "GdAs", "space_group": "Fm-3m", "property": "relaxed structure and ground state", "method": {"name": "vdW-DF-cx", "program": "VASP 6.6.1", "in_general": "The crystal is relaxed with density functional theory in VASP, a plane-wave PAW code, using vdW-DF-cx, a nonlocal van der Waals functional, with spin. DFT starts from a learned potential's guess (PET-MAD or PET-OMat) where that lies near the starting structure, and from the starting structure too where the guess goes far. A few collinear magnetic orders are tried wherever a moment survives, and the relaxation keeps the starting symmetry unless such an order lowers it. All this is at 0 K, for perfectly ordered crystals, without zero-point energy, spin–orbit coupling or a Hubbard U. VASP gives the energies, forces and stresses, and our own optimiser moves the atoms and the cell, with the stress corrected for the finite cutoff."}, "caution": "Some of these results are doubtful; see the notes after them.", "structure": {"cell": {"a": 5.824}, "sites": [["Gd", "4a", 0, 0, 0], ["As", "4b", 0.5, 0.5, 0.5]], "relaxed_in": "vdW-DF-cx", "starting_structure": "a measured one from the Crystallography Open Database", "before_relaxation": {"space_group": "Fm-3m", "cell": {"a": 5.854}, "sites": [["Gd", "4a", 0, 0, 0], ["As", "4b", 0.5, 0.5, 0.5]]}}, "values": {"volume_Å3_per_atom": 24.69, "density_g_per_cm3": 7.81, "formation_energy_eV_per_atom": -1.587, "band_gap_eV": 0.0, "magnetic_order": "ferromagnetic", "net_spin_moment_μB_per_formula_unit": 6.99, "largest_atomic_spin_moment_μB": 6.94}, "measured": ["Measured at an unlisted temperature: a = 5.854 Å (Wyckoff, Crystal Structures, volume 1, 1963; COD 9008637). The relaxed volume is 1.5% smaller."], "notes_on_the_results": {"notes": ["Relaxed GdAs: space group Fm-3m, 2 atoms in the primitive cell, 24.69 Å³ per atom, 7.81 g/cm³", "Neighbours: Gd has 6 As at 2.91 Å [GdAs₆ octahedron]. As has 6 Gd at 2.91 Å.", "Formation energy: −1.587 eV per atom, from hcp Gd (space group P6_3/mmc, antiferromagnetic in vdW-DF-cx, unlike the real metal) and grey As (space group R-3m).", "Magnetism: undecided, since the lowest states are too close to rank with confidence. One has opposed spins and no net moment, and the results here are for another, which is ferromagnetic, with a net moment of 6.99 μB per formula unit (μ₀M = 1.649 T). The moments within atomic spheres, whose radii are about 0.4 of each atom's shortest bond and so grow with it, are Gd 6.94, As −0.06 μB.", "This is the lowest state found from four collinear starts. On the structure relaxed from parallel spins, rougher runs with fewer k-points give the states these energies in meV per Gd, by the share of Gd–Gd pairs that are opposed: parallel, 0; half at 4.11 Å and all at 5.82 Å, +0.2; 2/3 at 4.11 Å and none at 5.82 Å, +0.8; 2/3 at 4.11 Å and 1/3 at 5.82 Å, +2.5. With each relaxed and with the full k-points, the best other state lies 0.8 meV per Gd higher.", "Band gap (vdW-DF-cx): none, so it is a metal. Its electrons could fill whole bands, but these overlap the next by at least 1.20 eV. The density of states at the Fermi level, averaged over about 0.1 eV, is 0.09 per eV per atom. Its spin polarisation is 38%, in favour of the majority spin. It isn't a half-metal: the minority spin has a gap of 0.09 eV, but the Fermi level lies 0.19 eV above it."]}, "run_times": {"this_calculation": ["VASP, vdW-DF-cx single point, 7 runs (spin-polarised): from 26 s (2 atoms, 9×9×9 k-mesh, light settings) to 9.0 min (8 atoms, 864 k-points) on 16 vCPUs, summing to 16 min.", "The learned potential PET-OMat, finite-difference Hessian to precondition DFT's relaxation, 4 runs: from 7 s to 9 s (both of those: 2 atoms) on 4 vCPUs (AMD EPYC), summing to 32 s.", "VASP, vdW-DF-cx relaxation, 4 runs (spin-polarised): from 99 s (2 atoms, 1,024 k-points, 3 steps) to 12 min (4 atoms, 1,728 k-points, 4 steps) on 16 vCPUs, summing to 18 min.", "VASP, vdW-DF-cx single point with band energies (2 atoms, 3,456 k-points, bands at 133 k-points, spin-polarised): 1.7 min on 16 vCPUs (AMD EPYC).", "Together these used 9.6 vCPU-hours."]}}